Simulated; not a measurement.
{"material": "WC on GaSb(001)", "family": "semiconductors under one contact", "design": {"semiconductor": "GaSb", "face": "(001)", "contact": "WC"}, "name": "WC on GaSb(001)", "semiconductor": "GaSb", "semiconductor_face": "(001)", "contact": "WC", "contact_structure": "WC type", "contact_space_group": "P-6m2", "spin": "none, so any magnetic order is left out", "terminating_element": null, "segregated_element": null, "method": "Periodic cells of alternating semiconductor and contact, each with two interfaces and its own orientation of the contact, which takes the strain. The learned potential PET-MAD chose each cell's endings and arrangement. Our DFT code then relaxed all but the semiconductor's middle in r²SCAN (PAW, 480 eV). A barrier joins r²SCAN's Fermi level to the bulk's HSE06 band edges through the electrostatic potential in that middle, with spin–orbit coupling in the valence edge. It and the interface energy are means of the cell's two interfaces. The interface energy is against the bulk semiconductor and the strained contact, whose strain energy is the learned potential's, at the chemical potentials given, which are in the middle of any range that is left free, and against the pure element for any added atoms. That with no reservoir has each cell at the potentials that favour it least, of those that the two crystals allow. A relaxation has settled once its forces are under 0.12 eV/Å and the next step promises under 0.03 eV, or once they are under 0.35 eV/Å and two steps have gained under 0.03 eV.", "check_against_measurements": {"summary": "The calculated electron barriers were compared with 84 published values, for cleanly laid metals and a few silicides on 16 semiconductors, and their difference between two semiconductors under one contact was 0.42 eV off (root mean square), or 0.38 eV without two partly finished cases. Diamond, SiC, GaN and ZnO were then set aside, as their barriers had been 0.6 to 1.2 eV off in separate checks of changing the contact, and on the other eleven it was 0.30 eV off, against 0.58 eV for predicting none, with barriers that were 0.16 eV too low on average, and nearly 0.4 eV on ZnS, ZnTe and CdTe. The difference between two contacts on one III–V crystal was worse than predicting none, and so was that between two nitrides or other such compounds on Si or Ge. On Ge, counting a later comparison, six of the seven contacts that were calculated under 0.35 eV measure 0.49 to 0.60. The ordered alloys, InAs, GaSb, AlSb, AlP, BP, BAs, BeTe, CdSe, the polar faces of CdS, compound contacts on any of these but Si and Ge, hole barriers, interface energies and the effect of changing the face are unchecked.", "properties": {"electron barrier": {"bar": "missed, with an error in a change of 0.42 eV, against a bar of 0.40 and 1.50 for predicting no change, once two partly finished cases are counted", "least_change_taken_as_resolved": "0.45 eV"}}, "failed": {"a barrier's change between two contacts on one III–V crystal": "an error in a change of 0.22 eV, against a bar of 0.40 and 0.17 for predicting no change", "a barrier's change between two nitrides or other such compounds on Si or Ge": "an error in a change of 0.36 eV, against a bar of 0.40 and 0.26 for predicting no change"}}, "notes": ["every interface is clean and at 0 K; the search lets the outer 3 to 4 Å of each crystal mix, which for a reactive metal can take up most or all of the contact, as that may be only 11 Å thick", "the search is short and can miss the lowest arrangement, and the barriers have no image lowering or band bending", "the k-mesh is shifted to leave out the zone's centre, so states at a band's very edge aren't sampled; a negative barrier means that the Fermi level lies in the band, and its size is rough", "VASP supplied the band edges' small steps from the k-mesh to the true extrema, and the spin–orbit shift"], "electron_barrier_eV": 0.42, "hole_barrier_eV": 0.12, "hse06_band_gap_eV": 0.54, "interface_energy_J_per_m2": 2.53, "interface_energy_with_no_reservoir_J_per_m2": 2.57, "values_are": "means over the cells", "cells_without_a_result": 0, "barrier_standard_error_eV": 0.1, "barrier_standard_error_is": "from the 0.14 eV by which such a contact's cells usually scatter", "chemical_potentials_against_the_elements_eV": {"Ga": -0.23, "Sb": -0.23, "W": -0.23, "C": -0.23}, "cells": [{"contact_face": "(10-10)", "contact_strains_percent": [1.9, -0.7], "area_angstrom2": 75.2, "formula": "C54Ga33Sb32W54", "electron_barrier_eV": 0.46, "hole_barrier_eV": 0.08, "interface_energy_J_per_m2": 2.5, "k_mesh": [4, 4, 1], "largest_force_eV_per_angstrom": 0.086, "relaxation_settled": true, "thickest_mixed_layer_angstrom": 0.0, "contact_atoms": 108, "contact_atoms_over_3.6_angstrom_from_the_semiconductors": 74, "structure_from_the_learned_potential": {"lattice_angstrom": [[8.672, 0.0, 0.0], [0.0, 8.672, 0.0], [-4.031, 4.209, 39.813]], "species": ["C", "C", "C", "C", "C", "C", "C", "C", "C", "W", "W", "W", "W", "W", "W", "W", "W", "W", "C", "C", "C", "C", "C", "C", "C", "C", "C", "Sb", "Ga", "Ga", "Ga", "Ga", "Sb", "Sb", "Sb", "Sb", "Ga", "Ga", "Ga", "Ga", "Sb", "Sb", "Sb", "Sb", "Ga", "Ga", "Ga", "Ga", "Sb", "Sb", "Sb", "Sb", "Ga", "Ga", "Ga", "Ga", "Sb", "Sb", "Sb", "Sb", "Ga", "Ga", "Ga", "Ga", "Sb", "Sb", "Sb", "Sb", "Ga", "Ga", "Ga", "Ga", "Sb", "Sb", "Sb", "Sb", "Ga", "Ga", "Ga", "Ga", "Sb", "Sb", "Sb", "Sb", "Ga", "Ga", "Sb", "Sb", "Sb", "Ga", "Ga", "Ga", "W", "W", "W", "W", "W", "W", "W", "W", "W", "C", "C", "C", "C", "C", "C", "C", "C", "C", "W", "W", "W", "W", "W", "W", "W", "W", "W", "C", "C", "C", "C", "C", "C", "C", "C", "C", "W", "W", "W", "W", "W", "W", "W", "W", "W", "C", "C", "C", "C", "C", "C", "C", "C", "C", "W", "W", "W", "W", "W", "W", "W", "W", "W", "C", "C", "C", "C", "C", "C", "C", "C", "C", "W", "W", "W", "W", "W", "W", "W", "W", "W"], "cartesian_positions_angstrom": [[2.76, 6.516, -15.846], [5.635, 6.516, -15.845], [8.533, 6.517, -15.839], [5.636, 0.732, -15.812], [5.636, 3.629, -15.812], [2.752, 0.734, -15.806], [2.751, 3.627, -15.806], [8.536, 3.63, -15.796], [8.536, 0.731, -15.795], [1.334, 6.515, -14.161], [7.07, 6.515, -14.152], [4.198, 6.515, -14.144], [7.083, 0.725, -14.113], [7.084, 3.634, -14.113], [4.207, 0.72, -14.094], [4.207, 3.639, -14.093], [1.308, 0.731, -14.09], [1.307, 3.628, -14.09], [2.752, 7.965, -13.447], [2.753, 5.066, -13.444], [5.642, 7.961, -13.443], [5.642, 5.07, -13.441], [8.541, 5.094, -13.393], [8.54, 7.934, -13.392], [5.673, 2.179, -13.375], [2.744, 2.178, -13.354], [8.496, 2.178, -13.31], [8.55, 6.516, -11.682], [5.57, 6.511, -11.651], [2.89, 6.514, -11.649], [6.834, 2.175, -11.649], [2.173, 2.176, -11.462], [6.449, 8.667, -10.037], [6.453, 4.353, -10.038], [2.2, 8.638, -9.974], [2.199, 4.386, -9.974], [8.632, 8.659, -8.472], [8.632, 4.356, -8.47], [4.353, 4.277, -8.425], [4.351, 0.057, -8.421], [4.343, 6.502, -6.925], [4.336, 2.168, -6.854], [-0.002, 6.508, -6.909], [-0.003, 2.171, -6.932], [6.504, 2.168, -5.366], [6.504, 6.504, -5.366], [2.168, 2.168, -5.366], [2.168, 6.504, -5.366], [6.504, 4.336, -3.833], [6.504, 8.672, -3.833], [2.168, 4.336, -3.833], [2.168, 8.672, -3.833], [0.0, 0.0, -2.3], [0.0, 4.336, -2.3], [4.336, 0.0, -2.3], [4.336, 4.336, -2.3], [0.0, 2.168, -0.766], [0.0, 6.504, -0.766], [4.336, 2.168, -0.766], [4.336, 6.504, -0.766], [2.168, 6.504, 0.766], [2.168, 2.168, 0.766], [6.504, 6.504, 0.766], [6.504, 2.168, 0.766], [2.168, 8.672, 2.3], [2.168, 4.336, 2.3], [6.504, 8.672, 2.3], [6.504, 4.336, 2.3], [4.336, 4.336, 3.833], [4.336, 0.0, 3.833], [0.0, 4.336, 3.833], [0.0, 0.0, 3.833], [4.336, 6.504, 5.366], [4.336, 2.168, 5.366], [0.0, 6.504, 5.366], [0.0, 2.168, 5.366], [6.549, 2.11, 6.899], [6.518, 6.527, 6.882], [2.103, 2.125, 6.97], [2.139, 6.487, 6.923], [6.926, -0.014, 8.369], [6.893, 4.375, 8.422], [1.938, 4.344, 8.508], [1.985, 8.581, 8.544], [4.502, -0.006, 9.244], [4.433, 4.324, 9.278], [4.541, 6.521, 10.79], [7.688, 1.875, 10.995], [4.335, 2.105, 11.055], [7.345, 4.988, 11.168], [1.541, 7.969, 11.219], [1.613, 4.839, 11.211], [0.159, 6.39, 13.076], [3.033, 6.392, 13.087], [5.948, 0.657, 13.098], [5.958, 3.462, 13.099], [5.969, 6.383, 13.101], [0.156, 3.484, 13.126], [3.054, 0.622, 13.134], [3.043, 3.494, 13.136], [0.17, 0.614, 13.138], [7.386, 7.843, 13.869], [4.503, 4.93, 13.878], [4.501, 7.856, 13.877], [1.608, 2.049, 13.912], [7.392, 4.932, 13.926], [1.6, 4.956, 13.933], [1.612, 7.822, 13.935], [7.376, 2.06, 13.988], [4.507, 2.054, 13.988], [5.946, 7.836, 15.574], [5.941, 4.943, 15.58], [3.061, 4.948, 15.587], [3.062, 7.832, 15.588], [0.163, 4.948, 15.592], [0.16, 7.83, 15.59], [3.05, 2.053, 15.602], [0.167, 2.053, 15.603], [5.946, 2.053, 15.61], [1.608, 3.503, 16.444], [1.606, 0.602, 16.445], [1.608, 6.391, 16.44], [7.388, 3.505, 16.452], [7.389, 0.6, 16.447], [7.385, 6.392, 16.432], [4.497, 3.505, 16.45], [4.498, 0.601, 16.451], [4.501, 6.391, 16.432], [0.165, 6.39, 18.119], [0.166, 3.501, 18.123], [0.165, 0.606, 18.124], [5.947, 6.39, 18.117], [5.946, 3.502, 18.125], [5.947, 0.605, 18.124], [3.057, 6.39, 18.119], [3.056, 3.501, 18.123], [3.057, 0.606, 18.124], [1.608, 4.947, 18.966], [1.608, 2.054, 18.966], [1.608, 7.833, 18.967], [7.389, 4.947, 18.967], [7.389, 2.053, 18.968], [7.389, 7.833, 18.967], [4.499, 4.948, 18.967], [4.499, 2.054, 18.968], [4.499, 7.832, 18.968], [0.166, 7.832, 20.643], [0.166, 4.948, 20.642], [0.166, 2.054, 20.641], [5.947, 7.832, 20.645], [5.947, 4.948, 20.645], [5.948, 2.054, 20.642], [3.058, 7.832, 20.645], [3.058, 4.948, 20.645], [3.057, 2.054, 20.641], [1.611, 6.39, 21.491], [1.609, 3.503, 21.48], [1.609, 0.605, 21.48], [7.388, 6.39, 21.491], [7.389, 3.504, 21.482], [7.389, 0.603, 21.481], [4.499, 6.39, 21.498], [4.5, 3.503, 21.483], [4.5, 0.605, 21.483], [0.167, 0.602, 23.162], [0.166, 6.39, 23.175], [0.167, 3.504, 23.162], [5.949, 0.603, 23.165], [5.948, 6.39, 23.187], [5.949, 3.504, 23.165], [3.059, 0.607, 23.161], [3.058, 6.389, 23.184], [3.059, 3.5, 23.161]]}, "structure_relaxed_in_r2scan": {"lattice_angstrom": [[8.672, 0.0, 0.0], [0.0, 8.672, 0.0], [-4.0, 4.204, 39.8]], "species": ["C", "C", "C", "C", "C", "C", "C", "C", "C", "W", "W", "W", "W", "W", "W", "W", "W", "W", "C", "C", "C", "C", "C", "C", "C", "C", "C", "Sb", "Ga", "Ga", "Ga", "Ga", "Sb", "Sb", "Sb", "Sb", "Ga", "Ga", "Ga", "Ga", "Sb", "Sb", "Sb", "Sb", "Ga", "Ga", "Ga", "Ga", "Sb", "Sb", "Sb", "Sb", "Ga", "Ga", "Ga", "Ga", "Sb", "Sb", "Sb", "Sb", "Ga", "Ga", "Ga", "Ga", "Sb", "Sb", "Sb", "Sb", "Ga", "Ga", "Ga", "Ga", "Sb", "Sb", "Sb", "Sb", "Ga", "Ga", "Ga", "Ga", "Sb", "Sb", "Sb", "Sb", "Ga", "Ga", "Sb", "Sb", "Sb", "Ga", "Ga", "Ga", "W", "W", "W", "W", "W", "W", "W", "W", "W", "C", "C", "C", "C", "C", "C", "C", "C", "C", "W", "W", "W", "W", "W", "W", "W", "W", "W", "C", "C", "C", "C", "C", "C", "C", "C", "C", "W", "W", "W", "W", "W", "W", "W", "W", "W", "C", "C", "C", "C", "C", "C", "C", "C", "C", "W", "W", "W", "W", "W", "W", "W", "W", "W", "C", "C", "C", "C", "C", "C", "C", "C", "C", "W", "W", "W", "W", "W", "W", "W", "W", "W"], "cartesian_positions_angstrom": [[2.719, 6.515, -15.851], [5.598, 6.515, -15.852], [8.497, 6.515, -15.846], [5.598, 0.733, -15.803], [5.598, 3.624, -15.802], [2.712, 0.736, -15.789], [2.712, 3.621, -15.789], [8.497, 3.625, -15.784], [8.497, 0.733, -15.784], [1.287, 6.515, -14.193], [7.036, 6.515, -14.19], [4.152, 6.515, -14.192], [7.038, 0.71, -14.128], [7.038, 3.648, -14.128], [4.162, 0.713, -14.106], [4.162, 3.644, -14.106], [1.259, 0.718, -14.094], [1.259, 3.64, -14.094], [2.716, 7.951, -13.451], [2.716, 5.079, -13.45], [5.606, 7.934, -13.444], [5.606, 5.096, -13.444], [8.501, 5.106, -13.415], [8.501, 7.923, -13.415], [5.626, 2.179, -13.401], [2.709, 2.179, -13.358], [8.428, 2.178, -13.313], [8.556, 6.514, -11.663], [5.541, 6.512, -11.728], [2.843, 6.512, -11.698], [6.852, 2.177, -11.704], [2.354, 2.177, -11.414], [6.493, 8.71, -10.053], [6.494, 4.312, -10.052], [2.222, 8.638, -9.967], [2.221, 4.384, -9.965], [8.656, 8.671, -8.464], [8.656, 4.344, -8.463], [4.377, 4.277, -8.427], [4.377, 0.066, -8.427], [4.356, 6.507, -6.936], [4.341, 2.171, -6.856], [-0.0, 6.507, -6.911], [-0.001, 2.171, -6.921], [6.504, 2.168, -5.366], [6.504, 6.504, -5.366], [2.168, 2.168, -5.366], [2.168, 6.504, -5.366], [6.504, 4.336, -3.833], [6.504, 8.672, -3.833], [2.168, 4.336, -3.833], [2.168, 8.672, -3.833], [0.0, 0.0, -2.3], [0.0, 4.336, -2.3], [4.336, 0.0, -2.3], [4.336, 4.336, -2.3], [0.0, 2.168, -0.766], [0.0, 6.504, -0.766], [4.336, 2.168, -0.766], [4.336, 6.504, -0.766], [2.168, 6.504, 0.766], [2.168, 2.168, 0.766], [6.504, 6.504, 0.766], [6.504, 2.168, 0.766], [2.168, 8.672, 2.3], [2.168, 4.336, 2.3], [6.504, 8.672, 2.3], [6.504, 4.336, 2.3], [4.336, 4.336, 3.833], [4.336, 0.0, 3.833], [0.0, 4.336, 3.833], [0.0, 0.0, 3.833], [4.336, 6.504, 5.366], [4.336, 2.168, 5.366], [0.0, 6.504, 5.366], [0.0, 2.168, 5.366], [6.558, 2.112, 6.898], [6.514, 6.545, 6.888], [2.105, 2.128, 6.962], [2.148, 6.492, 6.931], [6.967, -0.005, 8.393], [6.92, 4.378, 8.444], [1.946, 4.33, 8.529], [1.94, 8.609, 8.554], [4.502, 0.01, 9.181], [4.456, 4.434, 9.261], [4.55, 6.587, 10.788], [7.655, 1.916, 11.044], [4.324, 2.086, 11.095], [7.314, 5.08, 11.199], [1.55, 7.996, 11.282], [1.622, 4.784, 11.268], [0.157, 6.392, 13.098], [3.008, 6.39, 13.088], [5.94, 0.627, 13.111], [5.952, 3.476, 13.12], [5.976, 6.381, 13.104], [0.156, 3.486, 13.143], [3.041, 0.608, 13.15], [3.036, 3.498, 13.148], [0.163, 0.604, 13.15], [7.391, 7.838, 13.87], [4.492, 4.933, 13.876], [4.486, 7.842, 13.88], [1.603, 2.051, 13.909], [7.398, 4.915, 13.934], [1.592, 4.951, 13.937], [1.604, 7.817, 13.938], [7.36, 2.056, 13.971], [4.511, 2.05, 13.967], [5.935, 7.824, 15.591], [5.938, 4.942, 15.597], [3.049, 4.94, 15.608], [3.05, 7.826, 15.612], [0.157, 4.937, 15.617], [0.156, 7.827, 15.615], [3.051, 2.048, 15.62], [0.152, 2.046, 15.625], [5.938, 2.045, 15.625], [1.604, 3.496, 16.454], [1.601, 0.594, 16.456], [1.602, 6.385, 16.455], [7.382, 3.494, 16.458], [7.386, 0.594, 16.454], [7.384, 6.382, 16.443], [4.491, 3.494, 16.451], [4.493, 0.599, 16.453], [4.493, 6.387, 16.438], [0.157, 6.383, 18.132], [0.157, 3.493, 18.133], [0.157, 0.6, 18.134], [5.94, 6.383, 18.126], [5.938, 3.495, 18.131], [5.938, 0.599, 18.131], [3.048, 6.383, 18.13], [3.049, 3.494, 18.131], [3.049, 0.6, 18.132], [1.604, 4.94, 18.967], [1.604, 2.047, 18.965], [1.603, 7.826, 18.968], [7.383, 4.94, 18.965], [7.383, 2.047, 18.965], [7.382, 7.825, 18.966], [4.494, 4.941, 18.965], [4.494, 2.047, 18.963], [4.495, 7.825, 18.965], [0.157, 7.825, 20.646], [0.157, 4.941, 20.645], [0.157, 2.047, 20.642], [5.939, 7.825, 20.647], [5.939, 4.941, 20.646], [5.939, 2.047, 20.642], [3.049, 7.825, 20.646], [3.049, 4.941, 20.646], [3.049, 2.047, 20.64], [1.603, 6.383, 21.487], [1.604, 3.495, 21.471], [1.604, 0.599, 21.471], [7.383, 6.383, 21.488], [7.383, 3.496, 21.472], [7.383, 0.598, 21.473], [4.495, 6.383, 21.492], [4.495, 3.496, 21.472], [4.495, 0.598, 21.472], [0.158, 0.591, 23.147], [0.156, 6.383, 23.172], [0.158, 3.503, 23.146], [5.94, 0.592, 23.151], [5.941, 6.383, 23.182], [5.94, 3.502, 23.151], [3.049, 0.596, 23.148], [3.048, 6.383, 23.172], [3.049, 3.498, 23.148]]}}, {"contact_face": "(10-10)", "contact_strains_percent": [1.9, -0.7], "area_angstrom2": 75.2, "formula": "C53Ga34Sb33W54", "electron_barrier_eV": 0.39, "hole_barrier_eV": 0.15, "interface_energy_J_per_m2": 2.56, "k_mesh": [4, 4, 1], "largest_force_eV_per_angstrom": 0.079, "relaxation_settled": true, "thickest_mixed_layer_angstrom": 0.0, "contact_atoms": 107, "contact_atoms_over_3.6_angstrom_from_the_semiconductors": 73, "structure_from_the_learned_potential": {"lattice_angstrom": [[8.672, 0.0, 0.0], [0.0, 8.672, 0.0], [-0.059, 1.246, 40.128]], "species": ["C", "C", "C", "C", "C", "C", "C", "C", "C", "W", "W", "W", "W", "W", "W", "W", "W", "W", "C", "C", "C", "C", "C", "C", "C", "C", "Sb", "Ga", "Ga", "Ga", "Ga", "Ga", "Sb", "Sb", "Sb", "Sb", "Ga", "Ga", "Ga", "Ga", "Sb", "Sb", "Sb", "Sb", "Ga", "Ga", "Ga", "Ga", "Sb", "Sb", "Sb", "Sb", "Ga", "Ga", "Ga", "Ga", "Sb", "Sb", "Sb", "Sb", "Ga", "Ga", "Ga", "Ga", "Sb", "Sb", "Sb", "Sb", "Ga", "Ga", "Ga", "Ga", "Sb", "Sb", "Sb", "Sb", "Ga", "Ga", "Ga", "Ga", "Sb", "Sb", "Sb", "Sb", "Ga", "Ga", "Sb", "Sb", "Sb", "Ga", "Sb", "Ga", "Ga", "W", "W", "W", "W", "W", "W", "W", "W", "W", "C", "C", "C", "C", "C", "C", "C", "C", "C", "W", "W", "W", "W", "W", "W", "W", "W", "W", "C", "C", "C", "C", "C", "C", "C", "C", "C", "W", "W", "W", "W", "W", "W", "W", "W", "W", "C", "C", "C", "C", "C", "C", "C", "C", "C", "W", "W", "W", "W", "W", "W", "W", "W", "W", "C", "C", "C", "C", "C", "C", "C", "C", "C", "W", "W", "W", "W", "W", "W", "W", "W", "W"], "cartesian_positions_angstrom": [[1.452, 7.972, -15.956], [1.452, 5.074, -15.954], [7.233, 7.972, -15.956], [7.233, 5.075, -15.953], [4.343, 7.964, -15.947], [4.342, 5.082, -15.944], [4.343, 2.188, -15.925], [7.231, 2.188, -15.889], [1.454, 2.188, -15.888], [1.467, 6.522, -14.28], [7.219, 6.522, -14.28], [7.197, 0.685, -14.23], [4.344, 0.724, -14.229], [7.198, 3.687, -14.228], [1.491, 0.687, -14.228], [1.49, 3.686, -14.228], [4.344, 3.649, -14.227], [4.344, 6.523, -14.214], [2.897, 7.965, -13.568], [8.678, 7.931, -13.576], [5.787, 7.967, -13.569], [8.679, 5.111, -13.572], [2.897, 5.08, -13.562], [5.788, 5.078, -13.561], [5.756, 2.183, -13.466], [2.933, 2.184, -13.467], [8.679, 2.183, -12.37], [8.68, 6.514, -11.962], [6.08, 6.502, -11.713], [2.606, 6.512, -11.716], [2.592, 2.18, -11.493], [6.09, 2.174, -11.488], [2.3, 8.63, -9.998], [6.375, 8.625, -9.998], [6.379, 4.39, -9.992], [2.297, 4.395, -9.995], [0.0, 8.661, -8.549], [0.002, 4.351, -8.541], [4.337, 4.35, -8.35], [4.338, 8.665, -8.35], [4.337, 6.507, -6.844], [4.336, 2.171, -6.863], [0.001, 6.508, -6.951], [0.001, 2.168, -6.969], [6.504, 2.168, -5.366], [6.504, 6.504, -5.366], [2.168, 2.168, -5.366], [2.168, 6.504, -5.366], [6.504, 4.336, -3.833], [6.504, 8.672, -3.833], [2.168, 4.336, -3.833], [2.168, 8.672, -3.833], [0.0, 0.0, -2.3], [0.0, 4.336, -2.3], [4.336, 0.0, -2.3], [4.336, 4.336, -2.3], [0.0, 2.168, -0.766], [0.0, 6.504, -0.766], [4.336, 2.168, -0.766], [4.336, 6.504, -0.766], [2.168, 6.504, 0.766], [2.168, 2.168, 0.766], [6.504, 6.504, 0.766], [6.504, 2.168, 0.766], [2.168, 8.672, 2.3], [2.168, 4.336, 2.3], [6.504, 8.672, 2.3], [6.504, 4.336, 2.3], [4.336, 4.336, 3.833], [4.336, 0.0, 3.833], [0.0, 4.336, 3.833], [0.0, 0.0, 3.833], [4.336, 6.504, 5.366], [4.336, 2.168, 5.366], [0.0, 6.504, 5.366], [0.0, 2.168, 5.366], [6.512, 2.101, 6.916], [6.567, 6.462, 6.999], [2.144, 2.24, 6.9], [2.145, 6.582, 6.847], [1.843, 4.452, 8.306], [1.848, 0.05, 8.466], [6.706, 4.187, 8.541], [6.767, 0.011, 8.579], [4.21, 4.246, 9.355], [4.283, 8.525, 9.373], [4.21, 2.02, 10.893], [7.579, 6.335, 11.155], [4.104, 6.383, 11.229], [6.923, 3.462, 11.27], [1.311, 3.479, 11.263], [1.474, 0.231, 11.304], [7.152, 0.551, 11.388], [5.733, 1.996, 13.252], [5.747, 7.739, 13.262], [5.749, 4.925, 13.269], [2.81, 1.989, 13.28], [8.626, 1.996, 13.313], [2.814, 4.88, 13.317], [8.616, 7.782, 13.333], [2.832, 7.768, 13.336], [8.61, 4.879, 13.344], [4.285, 3.455, 14.06], [4.291, 0.532, 14.059], [1.388, 6.326, 14.11], [7.166, 0.548, 14.116], [7.172, 3.435, 14.122], [1.391, 0.557, 14.137], [4.284, 6.323, 14.162], [7.163, 6.335, 14.172], [1.394, 3.43, 14.181], [4.285, 1.992, 15.751], [4.285, 4.876, 15.782], [4.287, 7.779, 15.784], [7.174, 1.993, 15.79], [7.171, 7.777, 15.795], [7.169, 4.88, 15.796], [1.394, 7.771, 15.797], [1.395, 4.888, 15.8], [1.388, 1.99, 15.808], [8.62, 6.328, 16.65], [5.724, 6.326, 16.648], [2.842, 6.328, 16.645], [8.617, 0.544, 16.646], [5.726, 0.551, 16.628], [2.843, 0.549, 16.634], [8.617, 3.437, 16.652], [5.725, 3.43, 16.628], [2.844, 3.431, 16.639], [2.841, 7.774, 18.319], [8.619, 7.774, 18.323], [5.728, 7.775, 18.318], [2.842, 1.992, 18.319], [8.619, 1.992, 18.323], [5.727, 1.992, 18.315], [2.841, 4.881, 18.32], [8.619, 4.882, 18.325], [5.728, 4.881, 18.32], [1.394, 6.325, 19.165], [7.173, 6.325, 19.165], [4.284, 6.326, 19.164], [1.395, 0.546, 19.164], [7.172, 0.546, 19.163], [4.284, 0.546, 19.162], [1.394, 3.435, 19.167], [7.173, 3.435, 19.166], [4.285, 3.435, 19.164], [4.284, 7.773, 20.836], [1.394, 7.772, 20.838], [7.174, 7.773, 20.838], [4.284, 1.992, 20.84], [1.393, 1.993, 20.844], [7.175, 1.993, 20.843], [4.284, 4.88, 20.84], [1.393, 4.88, 20.844], [7.176, 4.88, 20.843], [2.839, 6.321, 21.68], [8.62, 6.319, 21.68], [5.729, 6.321, 21.68], [2.839, 0.548, 21.679], [8.62, 0.55, 21.679], [5.729, 0.548, 21.679], [2.836, 3.434, 21.688], [8.62, 3.434, 21.695], [5.733, 3.435, 21.688], [5.725, 7.77, 23.351], [2.843, 7.77, 23.351], [8.62, 7.771, 23.343], [5.73, 1.996, 23.37], [2.838, 1.996, 23.37], [8.62, 1.997, 23.385], [5.729, 4.874, 23.37], [2.838, 4.874, 23.371], [8.62, 4.872, 23.385]]}, "structure_relaxed_in_r2scan": {"lattice_angstrom": [[8.672, 0.0, 0.0], [0.0, 8.672, 0.0], [-0.061, 1.24, 40.089]], "species": ["C", "C", "C", "C", "C", "C", "C", "C", "C", "W", "W", "W", "W", "W", "W", "W", "W", "W", "C", "C", "C", "C", "C", "C", "C", "C", "Sb", "Ga", "Ga", "Ga", "Ga", "Ga", "Sb", "Sb", "Sb", "Sb", "Ga", "Ga", "Ga", "Ga", "Sb", "Sb", "Sb", "Sb", "Ga", "Ga", "Ga", "Ga", "Sb", "Sb", "Sb", "Sb", "Ga", "Ga", "Ga", "Ga", "Sb", "Sb", "Sb", "Sb", "Ga", "Ga", "Ga", "Ga", "Sb", "Sb", "Sb", "Sb", "Ga", "Ga", "Ga", "Ga", "Sb", "Sb", "Sb", "Sb", "Ga", "Ga", "Ga", "Ga", "Sb", "Sb", "Sb", "Sb", "Ga", "Ga", "Sb", "Sb", "Sb", "Ga", "Sb", "Ga", "Ga", "W", "W", "W", "W", "W", "W", "W", "W", "W", "C", "C", "C", "C", "C", "C", "C", "C", "C", "W", "W", "W", "W", "W", "W", "W", "W", "W", "C", "C", "C", "C", "C", "C", "C", "C", "C", "W", "W", "W", "W", "W", "W", "W", "W", "W", "C", "C", "C", "C", "C", "C", "C", "C", "C", "W", "W", "W", "W", "W", "W", "W", "W", "W", "C", "C", "C", "C", "C", "C", "C", "C", "C", "W", "W", "W", "W", "W", "W", "W", "W", "W"], "cartesian_positions_angstrom": [[1.459, 7.982, -15.923], [1.46, 5.076, -15.923], [7.227, 7.982, -15.923], [7.226, 5.076, -15.923], [4.343, 7.982, -15.908], [4.343, 5.078, -15.907], [4.343, 2.194, -15.887], [7.237, 2.194, -15.838], [1.45, 2.194, -15.838], [1.449, 6.53, -14.272], [7.237, 6.53, -14.272], [7.189, 0.682, -14.214], [4.343, 0.73, -14.211], [7.19, 3.702, -14.215], [1.497, 0.682, -14.214], [1.496, 3.702, -14.215], [4.343, 3.656, -14.208], [4.343, 6.531, -14.252], [2.898, 7.948, -13.532], [8.679, 7.975, -13.563], [5.788, 7.948, -13.533], [8.679, 5.084, -13.568], [2.9, 5.112, -13.526], [5.786, 5.112, -13.525], [5.762, 2.193, -13.469], [2.924, 2.193, -13.469], [8.678, 2.195, -12.298], [8.679, 6.536, -11.917], [6.082, 6.494, -11.787], [2.605, 6.5, -11.787], [2.638, 2.177, -11.464], [6.045, 2.175, -11.464], [2.3, 8.608, -10.022], [6.378, 8.605, -10.024], [6.383, 4.404, -10.006], [2.296, 4.407, -10.009], [0.002, 8.677, -8.563], [0.004, 4.33, -8.55], [4.338, 4.34, -8.35], [4.339, 8.67, -8.357], [4.336, 6.507, -6.853], [4.336, 2.168, -6.858], [0.0, 6.506, -6.966], [0.0, 2.165, -6.959], [6.504, 2.168, -5.366], [6.504, 6.504, -5.366], [2.168, 2.168, -5.366], [2.168, 6.504, -5.366], [6.504, 4.336, -3.833], [6.504, 8.672, -3.833], [2.168, 4.336, -3.833], [2.168, 8.672, -3.833], [0.0, 0.0, -2.3], [0.0, 4.336, -2.3], [4.336, 0.0, -2.3], [4.336, 4.336, -2.3], [0.0, 2.168, -0.766], [0.0, 6.504, -0.766], [4.336, 2.168, -0.766], [4.336, 6.504, -0.766], [2.168, 6.504, 0.766], [2.168, 2.168, 0.766], [6.504, 6.504, 0.766], [6.504, 2.168, 0.766], [2.168, 8.672, 2.3], [2.168, 4.336, 2.3], [6.504, 8.672, 2.3], [6.504, 4.336, 2.3], [4.336, 4.336, 3.833], [4.336, 0.0, 3.833], [0.0, 4.336, 3.833], [0.0, 0.0, 3.833], [4.336, 6.504, 5.366], [4.336, 2.168, 5.366], [0.0, 6.504, 5.366], [0.0, 2.168, 5.366], [6.511, 2.102, 6.905], [6.576, 6.441, 6.984], [2.149, 2.206, 6.92], [2.146, 6.572, 6.848], [1.781, 4.445, 8.285], [1.787, 0.026, 8.51], [6.673, 4.194, 8.542], [6.731, -0.013, 8.546], [4.161, 4.23, 9.341], [4.249, 8.492, 9.362], [4.266, 2.0, 10.846], [7.592, 6.339, 11.177], [4.125, 6.361, 11.248], [6.891, 3.427, 11.29], [1.333, 3.487, 11.293], [1.444, 0.249, 11.379], [7.064, 0.564, 11.344], [5.738, 1.989, 13.275], [5.748, 7.748, 13.281], [5.748, 4.9, 13.295], [2.806, 1.979, 13.274], [8.616, 1.988, 13.325], [2.821, 4.873, 13.332], [8.606, 7.781, 13.344], [2.833, 7.766, 13.336], [8.601, 4.869, 13.361], [4.284, 3.456, 14.057], [4.292, 0.52, 14.051], [1.38, 6.319, 14.107], [7.16, 0.538, 14.131], [7.173, 3.433, 14.145], [1.381, 0.554, 14.127], [4.285, 6.317, 14.139], [7.163, 6.331, 14.165], [1.383, 3.425, 14.154], [4.284, 1.986, 15.773], [4.282, 4.877, 15.796], [4.284, 7.77, 15.797], [7.169, 1.988, 15.815], [7.168, 7.772, 15.818], [7.168, 4.876, 15.822], [1.393, 7.767, 15.807], [1.392, 4.878, 15.815], [1.39, 1.99, 15.818], [8.617, 6.327, 16.653], [5.722, 6.325, 16.653], [2.844, 6.326, 16.64], [8.619, 0.54, 16.654], [5.726, 0.549, 16.638], [2.838, 0.547, 16.634], [8.616, 3.433, 16.658], [5.724, 3.425, 16.638], [2.839, 3.426, 16.637], [2.838, 7.77, 18.321], [8.619, 7.77, 18.328], [5.724, 7.77, 18.324], [2.839, 1.988, 18.32], [8.618, 1.988, 18.33], [5.724, 1.988, 18.322], [2.838, 4.878, 18.322], [8.618, 4.878, 18.33], [5.724, 4.878, 18.326], [1.393, 6.324, 19.16], [7.171, 6.324, 19.163], [4.281, 6.323, 19.158], [1.393, 0.543, 19.161], [7.17, 0.544, 19.162], [4.282, 0.544, 19.157], [1.393, 3.433, 19.162], [7.171, 3.433, 19.164], [4.282, 3.432, 19.158], [4.281, 7.769, 20.835], [1.392, 7.77, 20.838], [7.171, 7.77, 20.839], [4.282, 1.99, 20.84], [1.392, 1.989, 20.842], [7.172, 1.989, 20.843], [4.281, 4.878, 20.84], [1.392, 4.877, 20.842], [7.172, 4.877, 20.843], [2.838, 6.321, 21.67], [8.618, 6.32, 21.674], [5.725, 6.321, 21.671], [2.838, 0.546, 21.67], [8.618, 0.547, 21.674], [5.725, 0.546, 21.671], [2.836, 3.434, 21.678], [8.618, 3.434, 21.688], [5.728, 3.433, 21.679], [5.723, 7.77, 23.338], [2.841, 7.77, 23.338], [8.618, 7.77, 23.337], [5.724, 1.995, 23.357], [2.84, 1.995, 23.357], [8.618, 1.995, 23.369], [5.723, 4.872, 23.358], [2.84, 4.872, 23.357], [8.618, 4.872, 23.369]]}}], "notes_on_the_results": {"notes": ["the search could add or remove atoms at the chemical potentials given, as if from a reservoir, and the interface energy includes what that gained; had the two crystals been their only source, with pure elements left over, the same cells would give 2.57 J/m², or less if those elements reacted in turn", "the calculated gap is 0.2 to 0.4 eV narrower than the measured one"]}, "run_times": ["structure search with the learned potential PET-MAD, 4 runs (77 to 174 atoms): 509 to 1,269 s each on 16 vCPUs (AMD EPYC).", "r²SCAN relaxation in our DFT code, 2 runs (173 to 174 atoms): 361 to 458 s each on 16 vCPUs (AMD EPYC).", "r²SCAN single point in our DFT code (173 atoms): 330 s on 60 vCPUs (AMD EPYC).", "r²SCAN single point in our DFT code (174 atoms): 195 s on 60 vCPUs (AMD EPYC)."]}